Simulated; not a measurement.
{"formula": "Ca2Au2Sn", "space_group": "P4/mbm", "property": "Mössbauer parameters", "of": {"nucleus": "197Au"}, "method": {"name": "r²SCAN", "program": "dft", "known_error": "Those of linear gold(I) were 11 to 38% too small, and those of square-planar gold(III) up to 1.9 mm/s off, most of all where the measured one is near zero."}, "notes": ["Spin–orbit coupling is left out, which can move the gradients at and beside Au and Sn. In our tests it moved some heavy elements' by next to nothing, and Bi's in Bi₂Se₃ by over half.", "The line was fitted to shifts from −1.47 to +2.45 mm/s, so one outside that range may be further off."], "structure": {"cell": {"a": 7.864, "c": 3.913}, "sites": [["Ca", "4g", 0.1743, 0.6743, 0], ["Au", "4h", 0.3741, 0.8741, 0.5], ["Sn", "2b", 0, 0, 0.5]], "relaxed_in": "r²SCAN", "starting_structure": "a calculated one from the Alexandria database"}, "values": {"sites": {"Au": {"isomer_shift_mm_per_s": null, "quadrupole_splitting_mm_per_s": 2.94, "Vzz_1e21_V_per_m2": 27.7, "asymmetry": 0.1, "Vzz_axis": "along c"}}}, "ground_state": {"method": "r²SCAN", "program": "dft", "energy_above_hull_meV_per_atom": 46, "magnetic_order": "none"}, "notes_on_the_results": {"notes": ["The parameters are for atoms at rest. Velocities are for the γ ray of 77.3 keV. The splitting has the sign of eQVzz, for the ground level's tabulated quadrupole moment Q of +547 mb (Stone, IAEA, INDC(NDS)-0833, 2021).", "At Au the isomer shift comes out as +5.93 mm/s.", "By Löwdin's projections in the DFT code, Au's d orbitals hold 9.69 electrons, and dxy + dx²−y² − (dxz + dyz)/2 − dz² is +0.01, with z along the axis of Vzz. These counts move charge from anions to cations, so they compare only between sites with like neighbours, and to about 0.03 electron. A positive imbalance makes Vzz more positive, but uneven p orbitals, which aren't counted, often outweigh it.", "The isomer shift is against a source in Pt, from the density at the nucleus by a straight line that is fitted to the measured shifts of 12 sites. It misses those by nearly a fifth of their range, so the shift isn't given as a value."]}, "run_times": {"this_property": ["r²SCAN single point with electric field gradients (10 atoms, 1,664 k-points): 2.4 min on 4 vCPUs (Intel Xeon).", "r²SCAN single point with electric field gradients on a coarser k-mesh as a check (10 atoms, 784 k-points): 72 s on 4 vCPUs (Intel Xeon).", "r²SCAN single point (10 atoms, 400 k-points): 21 s on 4 vCPUs (AMD EPYC).", "Together these used 16 vCPU-minutes."]}}